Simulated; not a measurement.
{"formula": "NaMoF6", "space_group": "C2/m", "property": "magnetic ground state among collinear orders", "method": {"name": "r²SCAN+U (U = 2.7 eV on Mo)", "program": "dft", "known_error": "On oxides and halides with a U in our tests, it told rightly whether a magnet has a net moment or is an antiferromagnet in 158 of 184, missed measured ordered moments by 0.3 μB on average, and gave an order to 10 of 11 that really have none. Its competing phases and elements may have used one too. Put on one zero, their energies agreed within 0.13 meV per atom in nine of ten, but about one magnetic run in fifty ended in another state."}, "notes": ["The moments are spins alone, and a site's is that within a sphere whose radius is about 0.4 of its atom's shortest bond. That holds only a third to three quarters of a 4d or 5d ion's spin.", "A label such as F1 counts that element's sites, in the structure's order.", "The gap in r²SCAN+U may be too narrow, but a U on Mo or W can also open a gap in a crystal that is really a metal.", "A U can give moments to a compound with one d electron that really has none, as it does the metal SrVO₃, and VO₂, whose ions really pair.", "With a U, an order of the d orbitals can distort a crystal far more than it really does."], "caution": "Some of these results are doubtful; see the notes after them.", "structure": {"cell": {"a": 9.71, "b": 5.978, "c": 5.562, "beta": 124.71}, "sites": [["Na", "2a", 0, 0, 0], ["Mo", "2d", 0, 0.5, 0.5], ["F", "4i", 0.2729, 0, 0.1674], ["F", "8j", 0.0498, 0.2724, 0.3276]], "relaxed_in": "r²SCAN+U (U = 2.7 eV on Mo)", "starting_structure": "a calculated one from the Materials Project"}, "values": {"magnetic_order": "ferromagnetic", "kind_of_order_is_decided_in_this_method": false, "net_moment_μB_per_formula_unit": 1.0, "magnetisation_T": 0.088, "site_moments_μB": {"Mo": 0.53, "F1": 0.03}, "list_of_orders": [{"order": "parallel spins", "energy_meV_per_magnetic_atom": 0}, {"order": "spins opposed in none of the Mo–Mo pairs at 5.56 Å and half at 5.70 Å", "energy_meV_per_magnetic_atom": 0.1}, {"order": "spins opposed in all of the Mo–Mo pairs at 5.56 Å and all at 5.70 Å", "energy_meV_per_magnetic_atom": 0.1}, {"order": "spins opposed in all of the Mo–Mo pairs at 5.56 Å and half at 5.70 Å", "energy_meV_per_magnetic_atom": 0.1}]}, "ground_state": {"method": "r²SCAN+U", "program": "dft", "energy_above_hull_meV_per_atom": 0}, "notes_on_the_results": {"notes": ["By their coarse meshes of k-points, the list's energies can be several meV off.", "The lowest orders that were compared lie within 1 meV per magnetic atom of each other, so in this method the crystal would order only below about 10 K, if at all, unless other pairs of spins couple more strongly.", "The crystal's relaxation moved far from the starting structure.", "The crystal's relaxation began in space group Fm-3m with 8 atoms in the primitive cell, and didn't keep that symmetry.", "The magnetic order is undecided, since the lowest states are too close to rank with confidence. One of them has opposed spins and no net moment, and the values are for another.", "This is the lowest state found from seven collinear starts. The list's distances and energies, per Mo, are from rougher runs with fewer k-points, on the structure relaxed from parallel spins. With the full k-points, and relaxed only where that promised a gain, the best other state lies 0.1 meV per Mo higher. In the rougher runs, an opposed order at +0.1 meV per Mo has a gap in r²SCAN+U that is 0.06 eV wider than parallel spins'. The list leaves out further states, from +0.1 up.", "The electrons with a U may settle in several states, and this is the lowest that a search found in this cell. The orbitals with a U have less symmetry than the starting structure, and the atoms were free to follow. A run that starts from free atoms' orbitals, with high parallel spins, ends instead in a metal. Before DFT's relaxation, which may have begun from a structure that a learned potential had relaxed, that lies 65 meV per atom above the lowest state that a search of the orbitals finds."]}}